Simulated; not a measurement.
{"material": "amorphous Y₀.₉Al₀.₁O₁.₅ on 4H-SiC", "family": "amorphous insulators on GaN and silicon carbide", "design": {"channel": "4H-SiC", "host": "Y", "guest": "Al", "share": 0.1, "nitrogen": 0}, "what": "one cell of amorphous Y₀.₉Al₀.₁O₁.₅", "formula": "Al4Y36O60", "method": "Quenched from the melt with the learned potential PET-MAD, which also gave the vibrations, and relaxed with its cell in r²SCAN (our DFT code). The gap with vibrations is from one snapshot, so its difference from the gap at rest is noisy. A gap is at Γ. It passes over one filled level for every 20 anions, and up to as many empty ones that are spread over fewer than ten atoms. The optical permittivity is from r²SCAN in VASP.", "check_against_measurements": {"summary": "Barriers for holes were compared with 18 photoemission values from three groups, mostly of simple oxides on GaN. A change of insulator within one group's values was 0.63 eV off, against 1.03 eV for predicting no change, but among the metal oxides alone it was hardly better than predicting no change. Barriers for electrons failed the same check (1.6 eV off, no better than no change), and oxynitrides, the interface's own dipole and the other properties are unchecked.", "properties": {"barrier for holes": {"bar": "missed, with an error in a change of 0.63 eV, where 0.5 was allowed and predicting no change gives 1.03", "least_change_taken_as_resolved": "0.65 eV"}}, "failed": {"barrier for electrons": "an error in a change of 1.63 eV, against a bar of 0.50 and 1.60 for predicting no change"}}, "known_limit": "Against 12 measured cases on GaN and SiC, ten of this method's conduction edges were within about 0.8 eV, as often high as low. MgO's was about 3 eV too low, and that of an oxide of Al and Ti 1.5 eV too high. So a change in the barrier for electrons between insulators was no better than predicting none.", "caveats": ["By our own rule, a cell is partly crystallised if its cations' strongest Bragg peak is over half a perfect crystal's. Glassy ones have 0.15 to 0.4 of it, and some lie between.", "The hybrid's gaps of these glasses can miss those of real films by about 2 eV either way. Silica's is 9.9 eV against a measured 8.9 (Afanas'ev and Stesmans, 2000), and MgO's barriers on GaN are 2.3 eV for holes and 0.1 for electrons, against a measured 1.2 and 2.8 (Supardan and colleagues, 2019)."], "quench_ps": 13.8, "partly_crystallised": false, "density_g_cm3": 4.725, "optical_permittivity_zz": 3.615, "gap_ev": {"r2scan": 3.495, "hse06": 4.48, "dielectric_dependent_pbe0": 5.445, "dielectric_dependent_pbe0_with_vibrations": 5.487}, "cations": {"Al": {"anions_around": 4.0, "median_bond_angstrom": 1.769}, "Y": {"anions_around": 6.278, "median_bond_angstrom": 2.291}}, "largest_force_left_ev_angstrom": 0.038, "structure_from_learned_potential": {"lattice_angstrom": [[11.428, 0.0, 0.0], [0.0, 11.428, 0.0], [0.0, 0.0, 11.428]], "sites_fractional": [["Al", 0.0736, 0.727, 0.9725], ["Y", 0.4782, 0.7997, 0.4644], ["Al", 0.6957, 0.2655, 0.9456], ["Y", 0.4204, 0.5454, 0.6434], ["Y", 0.6477, 0.4228, 0.4712], ["O", 0.5451, 0.7296, 0.2956], ["O", 0.8466, 0.9076, 0.7958], ["Y", 0.4208, 0.5566, 0.298], ["O", 0.9759, 0.3907, 0.8338], ["O", 0.0093, 0.1344, 0.7802], ["O", 0.0903, 0.7646, 0.1241], ["O", 0.1581, 0.6048, 0.9246], ["O", 0.0693, 0.8967, 0.3304], ["Y", 0.2013, 0.2498, 0.2145], ["O", 0.4377, 0.1986, 0.2876], ["O", 0.0064, 0.1176, 0.5492], ["O", 0.0845, 0.6619, 0.3768], ["O", 0.3873, 0.8164, 0.6825], ["Y", 0.6718, 0.5492, 0.1434], ["O", 0.5911, 0.4478, 0.2815], ["Y", 0.1625, 0.1992, 0.647], ["O", 0.1786, 0.287, 0.8174], ["Al", 0.9255, 0.434, 0.4872], ["O", 0.8285, 0.9134, 0.0892], ["Y", 0.1461, 0.0223, 0.4484], ["O", 0.7753, 0.8045, 0.5588], ["Y", 0.8606, 0.1191, 0.4287], ["Y", 0.3922, 0.0185, 0.6776], ["O", 0.327, 0.0647, 0.8556], ["O", 0.0468, 0.8329, 0.585], ["O", 0.2771, 0.4131, 0.3056], ["O", 0.0472, 0.3963, 0.5847], ["O", 0.1993, 0.0109, 0.6398], ["Y", 0.9984, 0.9702, 0.1752], ["O", 0.8427, 0.2196, 0.0326], ["Y", 0.5761, 0.0945, 0.3639], ["Y", 0.7746, 0.7891, 0.9272], ["Y", 0.2225, 0.7698, 0.5808], ["O", 0.2136, 0.1985, 0.4294], ["O", 0.7577, 0.266, 0.8046], ["Y", 0.6028, 0.2282, 0.6854], ["O", 0.1091, 0.0748, 0.0542], ["O", 0.8343, 0.9431, 0.3449], ["O", 0.8227, 0.5423, 0.5278], ["O", 0.8565, 0.4854, 0.1396], ["Y", 0.1489, 0.4722, 0.7784], ["Y", 0.7333, 0.0797, 0.1227], ["Y", 0.9267, 0.7868, 0.4422], ["O", 0.3187, 0.663, 0.4231], ["O", 0.4009, 0.8099, 0.9452], ["Y", 0.3832, 0.2814, 0.4523], ["O", 0.5447, 0.2955, 0.8644], ["O", 0.2222, 0.5761, 0.6262], ["Y", 0.8691, 0.4948, 0.9395], ["O", 0.3112, 0.92, 0.1627], ["O", 0.3417, 0.6724, 0.1603], ["O", 0.7448, 0.5982, 0.8382], ["O", 1.0, 0.1436, 0.2786], ["O", 0.9289, 0.6742, 0.9787], ["Y", 0.471, 0.8262, 0.1298], ["Y", 0.9859, 0.6042, 0.2142], ["Y", 0.4949, 0.3073, 0.1387], ["O", 0.6252, 0.813, 0.7914], ["O", 0.7647, 0.1198, 0.6044], ["O", 0.4404, 0.4575, 0.4765], ["O", 0.4719, 0.632, 0.819], ["Y", 0.7021, 0.9496, 0.6692], ["Y", 0.9044, 0.3089, 0.2115], ["Y", 0.1701, 0.5058, 0.4432], ["Y", 0.0349, 0.2261, 0.9482], ["O", 0.6534, 0.7311, 0.0753], ["O", 0.6055, 0.1845, 0.045], ["O", 0.5418, 0.9725, 0.5089], ["O", 0.1101, 0.8508, 0.8866], ["O", 0.5529, 0.6591, 0.5627], ["O", 0.3258, 0.2696, 0.0667], ["O", 0.5619, 0.0583, 0.744], ["O", 0.8292, 0.315, 0.4844], ["O", 0.5738, 0.2478, 0.4895], ["Y", 0.2478, 0.9556, 0.9824], ["Y", 0.7236, 0.8231, 0.241], ["Al", 0.4765, 0.7835, 0.8096], ["Y", 0.7175, 0.6494, 0.6497], ["O", 0.2932, 0.8884, 0.4431], ["O", 0.0641, 0.3317, 0.1136], ["O", 0.7397, 0.1816, 0.2816], ["O", 0.3662, 0.2176, 0.6448], ["O", 0.594, 0.968, 0.2104], ["O", 0.4904, 0.499, 0.0613], ["Y", 0.0213, 0.9479, 0.7401], ["Y", 0.2226, 0.7854, 0.2775], ["O", 0.3446, 0.4544, 0.8236], ["Y", 0.3472, 0.6018, 0.9731], ["Y", 0.3572, 0.2552, 0.8749], ["Y", 0.5801, 0.4806, 0.8611], ["Y", 0.8944, 0.2497, 0.6808], ["O", 0.9957, 0.4438, 0.348], ["O", 0.6012, 0.4467, 0.6665], ["O", 0.8406, 0.6856, 0.2885], ["O", 0.6984, 0.4139, 0.9986]]}, "structure_after_r2scan": {"lattice_angstrom": [[11.813, -0.008, 0.182], [-0.008, 11.707, -0.046], [0.182, -0.046, 10.85]], "sites_fractional": [["Al", 0.0797, 0.7148, 0.9551], ["Y", 0.4535, 0.8005, 0.4731], ["Al", 0.7318, 0.2778, 0.9587], ["Y", 0.4158, 0.5502, 0.6392], ["Y", 0.6502, 0.4035, 0.4646], ["O", 0.5374, 0.7317, 0.2996], ["O", 0.8412, 0.9243, 0.8106], ["Y", 0.4266, 0.5559, 0.2948], ["O", 0.9826, 0.3858, 0.8384], ["O", 0.0015, 0.1456, 0.77], ["O", 0.0909, 0.7699, 0.1082], ["O", 0.158, 0.5873, 0.9415], ["O", 0.0633, 0.9053, 0.3232], ["Y", 0.2427, 0.2651, 0.2281], ["O", 0.4386, 0.2207, 0.2798], ["O", 0.0089, 0.1324, 0.5276], ["O", 0.0764, 0.6744, 0.373], ["O", 0.3858, 0.8254, 0.6909], ["Y", 0.692, 0.5593, 0.1556], ["O", 0.6021, 0.4495, 0.2772], ["Y", 0.1608, 0.1942, 0.6428], ["O", 0.1775, 0.2825, 0.8203], ["Al", 0.9259, 0.4369, 0.4744], ["O", 0.8236, 0.9032, 0.0948], ["Y", 0.1425, 0.0095, 0.4578], ["O", 0.7868, 0.7908, 0.5815], ["Y", 0.8516, 0.1104, 0.4223], ["Y", 0.3967, 0.0234, 0.6809], ["O", 0.3374, 0.0658, 0.8731], ["O", 0.0422, 0.8606, 0.5908], ["O", 0.2777, 0.4213, 0.3276], ["O", 0.0389, 0.4083, 0.5797], ["O", 0.1968, 0.0145, 0.6612], ["Y", 0.9945, 0.9495, 0.1486], ["O", 0.8593, 0.239, 0.0298], ["Y", 0.5543, 0.0924, 0.3535], ["Y", 0.7719, 0.7844, 0.9264], ["Y", 0.2054, 0.7851, 0.6348], ["O", 0.2295, 0.1815, 0.428], ["O", 0.7582, 0.3006, 0.8016], ["Y", 0.6096, 0.2252, 0.7005], ["O", 0.0796, 0.0244, 0.9819], ["O", 0.8167, 0.9311, 0.3761], ["O", 0.8098, 0.5219, 0.5227], ["O", 0.8726, 0.484, 0.1307], ["Y", 0.1493, 0.4668, 0.7831], ["Y", 0.7534, 0.0814, 0.1299], ["Y", 0.9279, 0.7961, 0.4498], ["O", 0.3183, 0.6538, 0.4276], ["O", 0.3999, 0.8014, 0.9455], ["Y", 0.388, 0.2863, 0.4655], ["O", 0.5315, 0.3049, 0.8752], ["O", 0.2105, 0.591, 0.6396], ["Y", 0.8682, 0.4962, 0.9262], ["O", 0.3092, 0.9169, 0.1617], ["O", 0.3373, 0.6737, 0.1642], ["O", 0.741, 0.5992, 0.8377], ["O", 0.9285, 0.1132, 0.2257], ["O", 0.9351, 0.6744, 0.9576], ["Y", 0.4727, 0.8242, 0.1303], ["Y", 0.9833, 0.6139, 0.2057], ["Y", 0.5191, 0.3172, 0.1154], ["O", 0.6242, 0.8143, 0.7954], ["O", 0.7683, 0.1274, 0.6148], ["O", 0.4567, 0.4547, 0.4731], ["O", 0.4754, 0.6281, 0.8186], ["Y", 0.7071, 0.9486, 0.6741], ["Y", 0.922, 0.3126, 0.218], ["Y", 0.1642, 0.5275, 0.4475], ["Y", 0.0409, 0.2195, 0.9498], ["O", 0.6542, 0.73, 0.0787], ["O", 0.6382, 0.1883, 0.0386], ["O", 0.5202, 0.9713, 0.5039], ["O", 0.1342, 0.8143, 0.844], ["O", 0.5407, 0.6744, 0.5724], ["O", 0.3438, 0.2951, 0.0654], ["O", 0.5645, 0.0567, 0.7441], ["O", 0.8497, 0.3107, 0.4416], ["O", 0.566, 0.2398, 0.5017], ["Y", 0.2542, 0.9356, 0.9706], ["Y", 0.7128, 0.8266, 0.2547], ["Al", 0.481, 0.777, 0.8062], ["Y", 0.7044, 0.6395, 0.6428], ["O", 0.2736, 0.8741, 0.4586], ["O", 0.0853, 0.2891, 0.134], ["O", 0.7121, 0.1679, 0.299], ["O", 0.3592, 0.2131, 0.6533], ["O", 0.5949, 0.9657, 0.2014], ["O", 0.4903, 0.5084, 0.0674], ["Y", 0.0171, 0.961, 0.7731], ["Y", 0.2172, 0.7834, 0.2808], ["O", 0.3367, 0.4556, 0.8128], ["Y", 0.3475, 0.5956, 0.9758], ["Y", 0.3536, 0.2593, 0.8687], ["Y", 0.5837, 0.4808, 0.8644], ["Y", 0.8989, 0.2589, 0.6718], ["O", 0.0045, 0.461, 0.3356], ["O", 0.5987, 0.4533, 0.662], ["O", 0.8326, 0.686, 0.2791], ["O", 0.6983, 0.4187, 0.0117]]}, "run_times": ["r²SCAN and HSE06 on the channel's crystal in our DFT code (8 atoms): 8 s on 16 vCPUs (Intel Xeon).", "melt, quench and vibrations of the glass with PET-MAD, 6 runs (100 atoms): 1,407 to 1,757 s each on 4 vCPUs (AMD EPYC).", "r²SCAN relaxation of the glass in our DFT code, 6 runs (100 atoms): 154 to 314 s each on 16 vCPUs (AMD EPYC).", "levels of the glass in our DFT code, once with HSE06 and twice with dielectric-dependent PBE0, 6 runs (100 atoms): 286 to 358 s each on 16 vCPUs (AMD EPYC, Intel Xeon).", "melt and quench of the insulator on the channel with PET-MAD, 10 runs (275 atoms): 812 to 1,615 s each on 16 vCPUs (AMD EPYC, Intel Xeon).", "r²SCAN relaxation of the stack in our DFT code, 10 runs (371 atoms): 208 to 625 s each on 16 vCPUs (AMD EPYC, Intel Xeon)."]}